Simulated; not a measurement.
{"material": "amorphous SiO₂/largely crystalline HfO₂ with an oxide layer of 75% Po and 25% Ta", "family": "dipole layers between amorphous silica and largely crystalline hafnia", "design": {"dopant": "Po", "codopant": "Ta", "share": 25}, "added_cations_1e14_per_cm2": {"Po": 5.44, "Ta": 1.81}, "method": "Learned potentials made this structure. NEP89 quenched the two films, and PET-MAD relaxed them, and then, with every mass set to 25 u, melted the middle of the stack at 5000 K, held it at 3200 K for 4.5 ps, cooled it to 1400 K in 9 ps and then to 100 K, and relaxed it. r²SCAN at 500 eV (PAW, Γ point, dipole correction) then relaxed it for up to 12 steps, towards 0.12 eV/Å. Atoms tagged 0 stayed where the potentials put them, and those tagged 2 moved as one body. The undoped stacks' and crystalline oxides' values were calculated beforehand in the DFT code, with the same PAW files. A threshold shift is the vacuum step of a blank, which is the same stack with a layer of HfO₂, less this stack's.", "check_against_measurements": "This method missed its check: for six elements, differences between mean shifts were 0.32 V off, where 0.25 was allowed and predicting no change gives 0.44. That supports a large change's direction, and not its size. The other quantities are unchecked. No measured shift was compared for Po.", "limits": "There is no silicon channel, gate metal or fixed charge, and the layer was put at the interface by hand. The potentials have no explicit long-range electrostatics. PET-MAD's energies favour large dipoles more than r²SCAN's do, so it probably exaggerates differences between layers. The slab's free faces can set its gap. The melt's height is fixed by an assumed volume for each oxide, which the added thickness mostly repeats.", "note": "This is one small glass. Its step scatters from glass to glass by 0.6 to 1.2 V, depending on the layer, so only the mean of many is a prediction. A state's shares are as the DFT code divides it among the atoms, and another division would give other shares.", "zero_of_the_shifts": "The blank only adds HfO₂ to HfO₂, which should shift nothing, yet its vacuum step lies 0.26 ± 0.05 V from that of the stack with no layer, for an unknown cause. So the zero of these shifts is unsure by about that much, and those from the blank were mostly more negative than the measured ones.", "threshold_shift_of_all_cells_V": {"mean": -0.857, "standard_error": 0.063, "cells": 126, "mean_from_the_stack_with_no_layer": -0.587}, "r2SCAN": {"vacuum_step_hafnia_less_silica_eV": 0.325, "slab_gap_eV": 2.264, "highest_filled_state_shares": {"Si": 0.0, "O": 0.95, "Hf": 0.04, "Po": 0.0, "Ta": 0.0}, "lowest_empty_state_shares": {"Si": 0.01, "O": 0.46, "Hf": 0.02, "Po": 0.51, "Ta": 0.0}, "threshold_shift_V": -2.019, "largest_force_left_eV_per_angstrom": 0.29, "dopants": {"Po": {"effective_coordination_number": 3.47, "oxygen_bond_angstrom": 2.051, "share_of_its_oxygens_on_Si": 0.35, "share_of_its_oxygens_on_Hf": 0.6}, "Ta": {"effective_coordination_number": 4.61, "oxygen_bond_angstrom": 1.912, "share_of_its_oxygens_on_Si": 0.2, "share_of_its_oxygens_on_Hf": 0.7}}, "Si_O_Si_bridges": 41, "oxygens_on_one_Si": 14, "O_O_bonds": 0}, "structure_from_the_learned_potentials": {"cell_angstrom": [10.5, 10.5, 30.0], "elements": "Si O O O O O Si O O O O O Si Si O Si O O O Si O O O Si O Si Si Si O O Si Si O Si Si Si O O O Si Si O Si O O Si O O O O O Si O Si O O O O Si O Si O Si O O O O O O O O O O O O O O O Hf Hf O O O O O Hf Hf Hf Hf O O O O O O O Hf O Hf Hf O Hf O Hf Hf O O O O O Hf O O O O O O Hf O O O Hf O O Hf Hf O Hf O O Hf O Hf Hf O Hf O O O O O O Hf Hf O Po O Po O O Po Ta O Po O Po O O O O O O O O O Ta O O Po", "tags": "1101111100111111100001001000011101100010000010000010101010100010111001111112221212212121112122112122222122211121121221121211111222122122111222111111111111111111111111111", "positions_angstrom": [[0.772, 1.788, 11.659], [2.379, 5.384, 12.961], [5.498, 1.942, 7.932], [8.057, 2.116, 16.729], [4.487, 3.038, 13.444], [3.688, 7.07, 10.363], [2.395, 6.548, 9.574], [2.547, 1.316, 14.108], [8.62, 5.064, 6.832], [3.021, 6.167, 8.138], [4.915, 0.905, 15.068], [6.328, 3.314, 11.518], [4.756, 8.242, 10.643], [5.079, 3.981, 12.281], [5.981, 0.603, 17.807], [9.898, 9.998, 17.858], [8.952, 4.215, 11.564], [2.45, 4.68, 5.929], [6.457, 4.384, 8.161], [3.416, 8.642, 6.393], [3.221, 0.674, 7.572], [8.332, 5.772, 9.362], [1.993, 8.897, 7.189], [6.089, 3.212, 7.11], [1.523, 8.145, 12.66], [8.752, 9.887, 7.454], [2.376, 6.126, 6.623], [6.188, 8.374, 7.944], [5.011, 3.895, 6.106], [3.806, 1.597, 10.034], [2.382, 4.518, 11.619], [3.442, 0.479, 11.138], [9.232, 0.253, 6.155], [8.592, 5.704, 10.965], [2.329, 5.671, 14.554], [0.744, 7.982, 7.716], [3.233, 3.182, 7.925], [9.786, 8.64, 7.627], [1.158, 7.614, 9.269], [7.53, 5.58, 7.948], [8.826, 3.444, 6.733], [0.48, 1.343, 7.772], [0.002, 1.269, 6.212], [3.533, 9.895, 5.363], [1.738, 5.32, 10.367], [3.462, 3.5, 6.325], [7.404, 2.807, 6.262], [4.726, 8.61, 7.326], [8.807, 0.345, 8.773], [3.287, 2.171, 5.418], [8.77, 0.412, 18.709], [3.953, 1.818, 8.474], [4.349, 0.659, 12.457], [2.821, 0.724, 5.966], [5.382, 5.403, 12.974], [9.991, 2.781, 5.806], [3.905, 4.184, 11.187], [9.069, 2.975, 8.275], [6.234, 6.765, 12.814], [6.768, 6.92, 7.526], [9.789, 1.638, 8.832], [0.836, 6.633, 6.785], [4.136, 1.536, 13.838], [7.237, 9.408, 7.28], [3.83, 9.556, 10.541], [10.37, 1.877, 10.284], [1.833, 0.552, 11.44], [3.229, 7.18, 5.712], [1.272, 0.677, 5.451], [10.121, 1.567, 12.752], [8.892, 6.371, 15.995], [5.978, 8.403, 9.56], [6.002, 1.809, 20.32], [9.118, 5.357, 21.036], [8.739, 1.859, 20.977], [10.041, 5.389, 24.588], [1.984, 5.395, 24.627], [7.552, 3.647, 22.819], [8.285, 8.158, 15.214], [0.836, 0.139, 24.208], [7.661, 2.249, 13.825], [10.079, 3.639, 22.631], [1.986, 8.888, 24.627], [7.547, 7.19, 19.623], [4.786, 5.401, 24.569], [9.794, 0.152, 20.538], [3.417, 8.894, 23.093], [7.276, 1.908, 18.7], [3.914, 7.325, 17.057], [3.763, 8.865, 21.07], [4.788, 1.9, 24.571], [1.087, 4.017, 19.536], [10.078, 7.141, 22.631], [4.827, 7.146, 22.611], [9.666, 6.129, 18.482], [3.469, 2.06, 20.897], [8.669, 5.397, 23.115], [2.606, 2.203, 16.922], [8.669, 1.897, 23.115], [0.837, 7.142, 24.21], [7.554, 7.149, 22.82], [6.077, 0.149, 24.203], [4.786, 8.898, 24.567], [2.28, 1.968, 19.085], [0.838, 3.64, 24.21], [2.298, 0.141, 22.809], [4.826, 3.644, 22.615], [3.504, 3.724, 18.77], [6.058, 9.243, 20.115], [3.588, 5.229, 20.995], [6.079, 3.648, 24.202], [1.128, 9.882, 15.212], [5.924, 3.436, 18.32], [7.226, 5.398, 24.632], [5.694, 8.286, 17.131], [2.301, 3.644, 22.812], [10.042, 8.897, 24.587], [4.68, 0.114, 20.419], [1.88, 6.274, 17.49], [1.988, 1.89, 24.627], [0.685, 1.573, 20.236], [6.079, 7.148, 24.2], [10.471, 9.168, 19.146], [9.337, 9.114, 16.677], [5.291, 7.5, 20.5], [9.684, 7.216, 20.298], [3.358, 0.353, 18.97], [3.418, 1.893, 23.095], [7.229, 1.9, 24.637], [7.551, 0.15, 22.821], [9.932, 3.556, 20.503], [7.226, 8.9, 24.633], [3.417, 5.396, 23.095], [4.894, 3.599, 20.318], [2.298, 7.144, 22.808], [8.669, 8.899, 23.114], [8.903, 8.921, 21.103], [1.101, 6.841, 20.349], [3.923, 7.12, 19.055], [4.825, 0.147, 22.614], [10.046, 1.89, 24.584], [10.077, 0.137, 22.628], [2.314, 5.674, 19.479], [4.344, 3.801, 16.781], [9.285, 8.497, 13.569], [2.728, 9.15, 14.249], [6.019, 5.337, 20.161], [7.383, 5.482, 18.554], [0.563, 0.643, 17.538], [8.424, 3.663, 19.124], [10.27, 8.51, 11.862], [0.054, 5.724, 16.747], [5.348, 7.973, 12.121], [1.104, 1.525, 15.712], [3.694, 9.274, 16.129], [8.139, 2.354, 11.909], [7.358, 6.429, 11.687], [10.357, 3.939, 16.618], [4.879, 5.655, 16.971], [2.998, 4.485, 15.397], [5.914, 3.553, 15.604], [3.124, 7.108, 14.937], [1.571, 3.151, 11.841], [9.913, 6.577, 11.349], [7.056, 9.764, 15.289], [5.59, 10.038, 16.361], [0.809, 6.004, 14.964], [6.794, 7.2, 14.221], [7.885, 3.565, 15.441]]}, "structure_after_r2SCAN": {"cell_angstrom": [10.5, 10.5, 30.0], "elements": "Si O O O O O Si O O O O O Si Si O Si O O O Si O O O Si O Si Si Si O O Si Si O Si Si Si O O O Si Si O Si O O Si O O O O O Si O Si O O O O Si O Si O Si O O O O O O O O O O O O O O O Hf Hf O O O O O Hf Hf Hf Hf O O O O O O O Hf O Hf Hf O Hf O Hf Hf O O O O O Hf O O O O O O Hf O O O Hf O O Hf Hf O Hf O O Hf O Hf Hf O Hf O O O O O O Hf Hf O Po O Po O O Po Ta O Po O Po O O O O O O O O O Ta O O Po", "tags": "1101111100111111100001001000011101100010000010000010101010100010111001111112221212212121112122112122222122211121121221121211111222122122111222111111111111111111111111111", "positions_angstrom": [[0.751, 1.863, 11.662], [2.144, 5.454, 13.077], [5.498, 1.942, 7.932], [7.748, 2.214, 16.969], [4.541, 3.064, 13.535], [3.691, 7.15, 10.322], [2.397, 6.591, 9.573], [2.382, 1.632, 14.16], [8.62, 5.064, 6.832], [3.021, 6.167, 8.138], [4.626, 0.74, 15.09], [6.346, 3.504, 11.659], [4.747, 8.313, 10.638], [5.076, 4.112, 12.443], [5.621, 0.742, 18.021], [9.68, 10.267, 17.982], [9.03, 4.384, 11.577], [2.45, 4.68, 5.929], [6.457, 4.384, 8.161], [3.416, 8.642, 6.393], [3.221, 0.674, 7.572], [8.325, 5.82, 9.36], [1.993, 8.897, 7.189], [6.089, 3.212, 7.11], [1.444, 8.302, 12.819], [8.752, 9.887, 7.454], [2.376, 6.126, 6.623], [6.188, 8.374, 7.944], [5.011, 3.895, 6.106], [3.797, 1.649, 10.042], [2.328, 4.631, 11.719], [3.392, 0.545, 11.155], [9.232, 0.253, 6.155], [8.579, 5.848, 10.973], [2.06, 5.795, 14.673], [0.744, 7.982, 7.716], [3.233, 3.182, 7.925], [9.786, 8.64, 7.627], [1.161, 7.645, 9.261], [7.53, 5.58, 7.948], [8.826, 3.444, 6.733], [0.48, 1.343, 7.772], [0.002, 1.269, 6.212], [3.533, 9.895, 5.363], [1.736, 5.417, 10.43], [3.462, 3.5, 6.325], [7.404, 2.807, 6.262], [4.726, 8.61, 7.326], [8.807, 0.345, 8.773], [3.287, 2.171, 5.418], [8.469, 0.565, 18.814], [3.953, 1.818, 8.474], [4.189, 0.744, 12.525], [2.821, 0.724, 5.966], [5.398, 5.515, 13.183], [9.991, 2.781, 5.806], [3.887, 4.373, 11.379], [9.069, 2.975, 8.275], [6.226, 6.87, 12.84], [6.768, 6.92, 7.526], [9.789, 1.638, 8.832], [0.836, 6.633, 6.785], [3.983, 1.617, 13.92], [7.237, 9.408, 7.28], [3.838, 9.639, 10.55], [10.312, 1.891, 10.302], [1.775, 0.598, 11.412], [3.229, 7.18, 5.712], [1.272, 0.677, 5.451], [10.146, 1.679, 12.798], [8.666, 6.698, 16.08], [5.979, 8.458, 9.558], [5.577, 1.925, 20.534], [8.691, 5.462, 21.165], [8.291, 1.953, 21.051], [9.584, 5.504, 24.737], [1.527, 5.51, 24.777], [7.095, 3.762, 22.969], [8.228, 8.459, 15.254], [0.379, 0.255, 24.357], [7.932, 2.796, 14.08], [9.622, 3.754, 22.78], [1.528, 9.004, 24.777], [7.154, 7.319, 19.809], [4.329, 5.516, 24.718], [9.437, 0.256, 20.688], [2.96, 9.009, 23.242], [6.938, 2.025, 18.996], [3.57, 7.381, 17.26], [3.317, 8.979, 21.197], [4.33, 2.015, 24.72], [0.65, 4.144, 19.627], [9.621, 7.256, 22.781], [4.37, 7.261, 22.76], [9.319, 6.302, 18.584], [3.026, 2.181, 21.037], [8.212, 5.512, 23.265], [2.396, 2.312, 17.006], [8.212, 2.012, 23.264], [0.38, 7.257, 24.359], [7.097, 7.264, 22.969], [5.62, 0.264, 24.352], [4.329, 9.013, 24.716], [1.866, 2.087, 19.222], [0.381, 3.756, 24.359], [1.841, 0.256, 22.959], [4.369, 3.759, 22.764], [3.099, 3.849, 18.933], [5.638, 9.375, 20.313], [3.13, 5.327, 21.151], [5.622, 3.763, 24.352], [1.007, 10.11, 15.234], [5.557, 3.545, 18.548], [6.769, 5.514, 24.781], [5.312, 8.407, 17.494], [1.844, 3.759, 22.962], [9.584, 9.012, 24.736], [4.244, 0.231, 20.595], [1.567, 6.384, 17.616], [1.531, 2.005, 24.776], [0.286, 1.743, 20.428], [5.622, 7.264, 24.349], [10.223, 9.429, 19.271], [9.268, 9.429, 16.704], [4.86, 7.637, 20.696], [9.267, 7.306, 20.486], [2.952, 0.486, 19.104], [2.961, 2.009, 23.245], [6.772, 2.015, 24.787], [7.093, 0.265, 22.97], [9.538, 3.65, 20.656], [6.769, 9.015, 24.782], [2.96, 5.511, 23.244], [4.459, 3.71, 20.515], [1.841, 7.259, 22.957], [8.211, 9.014, 23.263], [8.522, 9.041, 21.225], [0.694, 6.988, 20.484], [3.525, 7.172, 19.23], [4.368, 0.262, 22.763], [9.589, 2.006, 24.733], [9.62, 0.252, 22.778], [1.888, 5.789, 19.647], [4.002, 3.893, 16.991], [9.168, 8.929, 13.539], [2.64, 9.276, 14.434], [5.593, 5.464, 20.356], [6.953, 5.617, 18.796], [0.318, 0.947, 17.654], [8.044, 3.814, 19.271], [10.262, 8.721, 11.937], [-0.282, 5.914, 16.882], [5.305, 8.034, 12.118], [0.939, 1.688, 15.77], [3.366, 9.342, 16.367], [8.168, 2.63, 12.138], [7.264, 6.446, 11.662], [9.878, 4.15, 16.649], [4.628, 5.759, 17.115], [2.721, 4.603, 15.514], [5.508, 3.364, 15.838], [2.892, 7.22, 15.05], [1.591, 3.206, 11.76], [9.816, 6.833, 11.364], [6.798, 9.77, 15.645], [5.286, 10.092, 16.642], [0.552, 6.171, 15.082], [6.848, 7.437, 14.159], [7.468, 3.76, 15.862]]}, "run_times": ["melt and quench of 2 cells with the learned potential PET-MAD, 64 runs (169 atoms): 2,143 to 4,948 s each on 4 vCPUs (AMD EPYC, Intel Xeon).", "r²SCAN relaxation, 128 runs (169 atoms): 543 to 2,041 s each on 16 vCPUs (AMD EPYC, Intel Xeon).", "HSE06 single point, 4 runs (169 atoms): 779 to 1,603 s each on 16 vCPUs (AMD EPYC)."]}